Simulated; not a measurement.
{"formula": "NiZnAl4", "space_group": "I4_1/amd", "property": "electric field gradients and quadrupole couplings", "method": {"name": "r²SCAN", "program": "our DFT code", "known_error": "In our tests on 74 crystals, 83 quadrupole couplings of various elements lay typically 10% from the measured ones, and within 25% four times in five, though small ones can be far off."}, "notes": ["The gradients are for atoms at rest. Vzz is the tensor's principal value of largest size. A coupling is the size of eQVzz/h, for the isotope's tabulated quadrupole moment Q (Stone, IAEA, INDC(NDS)-0833, 2021).", "The gradient at Ni is less sure than the known error says. In our repeats of gradients over 0.3 × 10²¹ V/m² that passed our other checks, our DFT code's and VASP's sizes differed by over a quarter at 17 of 48 sites of Ni and 12 of 44 of Ir, against 4% of all others."], "caution": "Some of these results are doubtful; see the notes after them.", "values": {"sites": {"Ni": {"Vzz_1e21_V_per_m2": -0.36, "asymmetry": 0.0, "isotope": "61Ni", "quadrupole_coupling_size_MHz": 1.43, "highest_NQR_line_MHz": 0.713}, "Zn": {"Vzz_1e21_V_per_m2": 1.18, "asymmetry": 0.0, "isotope": "67Zn", "quadrupole_coupling_size_MHz": 3.49, "highest_NQR_line_MHz": 1.05}, "Al": {"Vzz_1e21_V_per_m2": -1.47, "asymmetry": 0.84, "Vzz_axis": "at 34° to its shortest bond (to Ni)", "isotope": "27Al", "quadrupole_coupling_size_MHz": 5.23, "highest_NQR_line_MHz": 1.42}}}, "structure": {"origin_choice": 2, "cell": {"a": 5.809, "c": 11.38}, "sites": [["Ni", "4a", 0, 0.75, 0.125], ["Zn", "4b", 0, 0.25, 0.375], ["Al", "16f", 0.2317, 0, 0]], "relaxed_in": "r²SCAN", "starting_structure": "a calculated one from the Alexandria database"}, "ground_state": {"method": "r²SCAN", "program": "our DFT code", "energy_above_hull_meV_per_atom": 9, "magnetic_order": "none"}, "notes_on_the_results": {"notes": ["By Löwdin's projections, Al's p orbital along the axis of Vzz holds 0.79 electrons, and the two across it 0.77 each on average. These counts move charge from anions to cations, so they compare only between sites with like neighbours, and to about 0.03 electron. In our tests an imbalance of under 0.2 electron followed the gradient poorly.", "At Ni and Zn, a coarser mesh of k-points may change the gradient by up to a quarter, or by 0.04 × 10²¹ V/m² where it is small.", "Where the asymmetry is near 1, Vzz's sign and axis say little."]}, "run_times": {"this_property": ["Our DFT code, r²SCAN single point with electric field gradients (12 atoms, 972 k-points): 10 s on 16 vCPUs (AMD EPYC).", "Our DFT code, r²SCAN single point with electric field gradients (12 atoms, 432 k-points): 15 s on 4 vCPUs (AMD EPYC).", "Our DFT code, r²SCAN single point (12 atoms, 432 k-points): 25 s on 4 vCPUs (AMD EPYC).", "Together these used 5.3 vCPU-minutes."]}}